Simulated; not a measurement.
{"formula": "SiC", "space_group": "P6_3mc", "property": "point defect", "of": {"defect": "Pb on C's site", "site": ["C", "2b", "1/3", "2/3", 0.4381]}, "method": {"name": "HSE06 supercell at one k-point, with the atoms relaxed from where r²SCAN left them after a search in PBEsol, and corrected for its size, with r²SCAN's changes of energy in a larger supercell of 184 atoms", "program": "VASP 6.6.1, with our DFT code for the band gap and the permittivities, and pydefect 0.10.1 for the correction", "known_error": "This sort of defect wasn't checked systematically, but donors' levels deeper than 0.1 eV were 0.3 eV from measured ones on average, and anion vacancies' 0.5 eV; those tests had no larger supercell and no relaxation in the hybrid. This method failed a later check on impurities of many sorts, though it would have passed without the cases in Ge. It missed 11 of 52 measured levels, and we allowed at most a fifth. With each missed one put at a band edge, it was off by 17% of the gap on average, and a guess of mid-gap by 24%. That leaves out 54 more, which it hadn't settled or hadn't been run for. Of the 33 in hosts other than Ge it missed 2, and was off by 9%, against that guess's 24%."}, "notes": ["VASP then relaxed the perfect cell and eight of the defect's structures in HSE06, on the same lattice. The perfect cell's atoms hardly moved. The valence-band top is the perfect cell's highest level, moved by r²SCAN's step from its k-point to the true top, and the gap of 3.1 eV is HSE06's by our DFT code.", "An electron that might trap itself beside it wasn't sought. Only the nearest neighbours are listed, so longer bonds may be left out. An element's sites are numbered in the order in which the structure lists them.", "The remaining notes are on the crystal's structure and ground state.", "A crystal with this formula and space group has been made, but this one began from another, predicted structure, and needn't have the same arrangement of atoms.", "The gap in r²SCAN is typically 20 to 30% too narrow, by our tests."], "caution": "Some of these results are doubtful; see the notes after them.", "values": {"host_band_gap_eV": 3.14, "stable_charges": [3, 2, 1, 0], "transition_levels": [{"charges": "+3/+2", "above_valence_band_eV": 0.27, "below_conduction_band_eV": 2.88}, {"charges": "+2/+1", "above_valence_band_eV": 0.61, "below_conduction_band_eV": 2.53}, {"charges": "+1/0", "above_valence_band_eV": 1.09, "below_conduction_band_eV": 2.06}], "capture_of_a_carrier": {"charge_before": 1, "captures": "electron", "zero_phonon_line_eV": 2.06, "relaxation_energy_eV": 0.41, "mean_phonon_energy_meV": 80, "huang_rhys_factor": 5.2, "classical_barrier_to_nonradiative_capture_eV": 1.62, "emission_peak_if_radiative_eV": 1.64, "emission_width_at_300_K_eV": 0.45}}, "structure": {"cell": {"a": 3.078, "c": 10.076}, "sites": [["Si", "2a", 0, 0, 0], ["Si", "2b", "1/3", "2/3", 0.2501], ["C", "2a", 0, 0, 0.1874], ["C", "2b", "1/3", "2/3", 0.4381]], "relaxed_in": "r²SCAN", "starting_structure": "a calculated one from the Alexandria database"}, "ground_state": {"method": "r²SCAN", "program": "our DFT code", "energy_above_hull_meV_per_atom": 0, "magnetic_order": "none"}, "notes_on_the_results": {"notes": ["Charges from +4 to −2 were calculated, in a supercell of 96 atoms whose images lie 10.1 Å apart. There, at one mean-value k-point, away from Γ, VASP relaxed 61 defect structures with PBEsol, and then, with r²SCAN, the best at each charge that the defect held. A relaxation stops, often at its first step in the second functional, once it is predicted to gain under 4 meV more in the first or 8 meV in the second, and that gain is counted. One that runs out of steps may have up to 50 meV left. The size correction (after Kumagai and Oba) uses a static permittivity of 9.8 to 10.4 by axis. Each of two sites of C had its own search through the charges. The numbers here are for the site C2, on which the defect costs least in r²SCAN, to within 0.1 eV, in mid-gap.", "With r²SCAN, VASP also relaxed the states that are stable or nearly so in a larger supercell, of 184 atoms whose images lie 13.0 Å apart, and corrected them likewise. That changed their energies by −0.20 eV at +4, −0.13 eV at +3, +0.01 eV at +2, −0.02 eV at +1, −0.09 eV at 0 and −0.02 eV at −1. HSE06 wasn't run in that cell, and its energies at those charges are given the same changes. A still larger cell might move a level by up to as much again, either way.", "As the Fermi level rises through the gap, the defect's charge goes from +3 to +2, then +1, then 0. (+3/+2) lies 0.27 eV above the valence-band top and 2.88 eV below the conduction-band bottom. (+2/+1) lies 0.61 eV above the valence-band top and 2.53 eV below the conduction-band bottom. (+1/0) lies 1.09 eV above the valence-band top and 2.06 eV below the conduction-band bottom. No negative state was found to be stable in the gap (though the crossing (0/−1) lies only 0.25 eV inside the conduction band).", "Counting from the valence-band top, the study from r²SCAN's energies, in the same gap, has (+3/+2) at 0.45 eV; (+2/+1) at 0.76 eV; (+1/0) at 1.28 eV.", "At a charge of 0, it has 4 Si at 2.31 Å, where C had 4 Si at 1.89 Å. At a charge of +1, with one unpaired electron and 35% of the atoms' spin on one Pb, it has 4 Si at 2.31 to 2.38 Å, where C had 4 Si at 1.89 Å. At a charge of +2, it has 4 Si at 2.33 to 2.44 Å, where C had 4 Si at 1.89 Å. At a charge of +3, with one unpaired electron and 38% of the atoms' spin on one Pb, it has 4 Si at 2.35 to 2.48 Å, where C had 4 Si at 1.89 Å.", "The defect's own relaxation in HSE06 gained 0.02 eV at +4, 0.02 eV at +3, 0.01 eV at +2, 0.00 eV at +1, 0.00 eV at 0, 0.01 eV at −1 and 0.01 eV at −2.", "At a charge of +1 the defect can capture an electron from the conduction-band bottom, which frees 2.06 eV. The atoms then move, by 1.1 amu^½ Å in mass-weighted distance, and give 0.41 eV to phonons, so the emission peaks at 1.64 eV. Of that relaxation, 0.10 eV is the correction for the cell's size, mostly for the ions' polarisation beyond it. The motion and its forces are only those within the cell. By the forces that set off that motion, the phonons' mean energy is 80 meV, and so the Huang–Rhys factor is 5.2. That makes the band 0.43 eV wide at half its height in the cold, and 0.45 eV at 300 K. The two states' parabolas cross 1.6 eV up, which is the classical barrier to capture without light. Any error in HSE06's gap passes into these energies. Stiff modes rule the phonons' mean energy, so the Huang–Rhys factor is a lower bound. In our one test, HSE06 put the emission of C in GaN 0.6 eV too low.", "Spin–orbit coupling is left out, and could move a level in the 6p shell of Pb by half an eV or more, though hardly one in its 6s shell. That near the valence-band top, and at so high a charge, (+3/+2) may not lie in the gap at all, given the error of the correction for the cell's size.", "The levels on the other site are only for information, and are from r²SCAN's energies in the first supercell, counted from HSE06's valence-band top. On C1 it costs 0.11 eV more in mid-gap, and has (+4/+3) at 0.14 eV; (+3/+2) at 0.50 eV; (+2/+1) at 0.89 eV; (+1/0) at 1.35 eV.", "In r²SCAN another spin lay about as low at a charge of +3 and +2. The hybrid wasn't run with that spin, so such a charge may be more stable than it seems here.", "HSE06 often makes so wide a gap too narrow, by a few tenths of an eV or, in the widest, by over 2 eV, so levels may lie further from one edge or both than is given, and one just inside the true gap may be missed.", "The functionals r²SCAN, HSE06 and DD-RSH-CAM agree that this defect can turn positive (a donor level), and that it is stable at a charge of +3, +2, +1 and 0. A level counts here however deep it is, and needn't dope the crystal. Of the levels that can be compared, (+1/0) differs most: r²SCAN, HSE06 and DD-RSH-CAM put it 41%, 35% and 38% of the way up their gaps, and differ by 6% of the gap. These results aren't independent: each hybrid starts from r²SCAN's structures and spins and tries no other charge, and r²SCAN takes HSE06's band edges.", "Across a series of dopants on C's site in this crystal, r²SCAN, HSE06 and DD-RSH-CAM mostly agree on the trend of the levels that all three give as values. Among 26 dopants, 612 pairs of those levels have the same charges and lie at least 5% of the gap apart in some functional, and all three put 551 of these pairs in the same order. That leaves out any level that one of them doesn't settle, on which they may agree less. On whether a dopant can turn positive, negative, both or neither anywhere in the gap, they agree for 20 of the 24 whose stable charges all three give."]}, "run_times": {"this_property": ["Our DFT code, r²SCAN single point (8 atoms, 192 k-points): 10 s on 4 vCPUs (Intel Xeon).", "Our DFT code, HSE06 single point with band energies (8 atoms, 192 k-points, bands at 2 k-points): 10 s on 16 vCPUs (Intel Xeon).", "Our DFT code, r²SCAN single point with band energies (8 atoms, 300 k-points, bands at 4 k-points): 7 s on 4 vCPUs (Intel Xeon).", "Our DFT code, r²SCAN DFPT Γ-point phonons, permittivity and Born charges with their ground state (8 atoms, 192 k-points, further k-points of its own for the field's response): 13 s on 16 vCPUs (Intel Xeon).", "pydefect, finite-size charge corrections, 95 runs: 2 to 5 s each on 4 vCPUs, summing to 3.6 min.", "Its runs, timed or not, include those on the perfect crystal, and the semilocal search for the defect's structures."]}}